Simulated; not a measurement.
{"material": "amorphous Si₃₆Ge₁₄S₅₀", "nominal_atomic_percent": {"Ge": 14.0, "S": 50.0, "Si": 36.0}, "how_its_cells_were_made": "A learned potential (a NEP) cooled 6 melts of about 100 atoms (starting temperature 1200 K) at 0.7 K/ps, under 0.3 GPa, and another, PET-MAD, annealed them. VASP, in r²SCAN+rVV10 without spin, then relaxed each glass's atoms and volume at 0 K. The melts were cooled under a load, which was chosen to bring six trial glasses near their measured densities. So fast a quench leaves more disorder than a real glass has, and the composition may really crystallise or unmix.", "cell": "Number 1 of 6. One cell's values scatter about the glass's.", "atoms_in_the_cell": {"Ge": 14, "S": 50, "Si": 36}, "structure": {"method": "A learned potential's quench, last relaxed in r²SCAN+rVV10 by our DFT code.", "cubic_cell_side_angstrom": 13.605, "positions_angstrom": {"Ge": [[4.31, 9.34, 13.29], [6.86, 11.78, 13.06], [5.28, 13.05, 0.73], [0.4, 2.19, 11.79], [4.13, 4.68, 1.46], [2.15, 1.33, 13.54], [7.61, 7.54, 13.21], [3.52, 11.35, 0.88], [5.86, 3.14, 0.36], [3.7, 3.21, 3.53], [9.15, 12.39, 10.29], [8.42, 1.14, 10.77], [6.58, 12.09, 10.7], [4.59, 10.43, 10.95]], "S": [[12.36, 9.2, 7.36], [12.95, 2.51, 8.57], [2.62, 10.37, 7.64], [3.97, 13.2, 4.12], [5.39, 5.7, 8.42], [2.28, 2.95, 10.54], [9.41, 4.3, 12.51], [10.89, 5.4, 3.54], [0.75, 12.49, 3.75], [0.39, 10.5, 10.84], [9.53, 10.63, 5.63], [7.26, 5.64, 3.07], [3.39, 7.33, 6.15], [6.15, 4.08, 11.26], [4.39, 6.91, 1.87], [13.01, 2.07, 4.93], [13.04, 12.49, 0.51], [10.15, 10.49, 0.13], [2.14, 1.72, 7.16], [12.66, 3.66, 0.86], [12.64, 9.74, 2.64], [9.17, 2.97, 2.13], [12.89, 13.04, 6.8], [11.4, 8.2, 10.54], [10.23, 2.31, 10.05], [2.04, 8.72, 0.09], [0.65, 5.5, 3.02], [2.33, 4.74, 0.07], [1.9, 2.1, 2.21], [6.95, 7.55, 11.01], [2.7, 9.81, 4.02], [9.34, 5.69, 9.49], [6.71, 8.11, 6.47], [5.81, 2.27, 2.81], [8.65, 0.98, 13.06], [10.61, 4.11, 6.96], [13.47, 5.45, 11.08], [7.51, 3.09, 7.96], [1.49, 5.05, 7.8], [6.37, 11.55, 7.26], [7.4, 12.69, 3.73], [3.69, 6.44, 11.46], [0.04, 0.1, 10.69], [3.26, 12.39, 10.41], [9.8, 7.22, 6.18], [9.21, 13.11, 8.07], [11.17, 12.99, 3.46], [9.45, 8.5, 2.99], [4.97, 1.42, 9.13], [9.06, 9.65, 8.69]], "Si": [[9.18, 5.13, 2.27], [4.54, 1.28, 13.03], [3.55, 9.46, 5.93], [1.6, 12.61, 0.21], [6.48, 7.2, 1.77], [3.83, 9.16, 8.99], [1.12, 8.72, 11.83], [8.51, 11.28, 7.4], [9.42, 3.72, 8.69], [12.75, 11.89, 2.52], [1.4, 3.07, 8.66], [6.36, 10.77, 3.73], [6.66, 2.51, 9.8], [5.54, 6.02, 10.51], [1.3, 12.29, 11.53], [12.36, 5.47, 2.0], [0.04, 1.43, 6.89], [10.94, 9.06, 1.52], [8.33, 2.95, 0.19], [1.03, 3.99, 1.54], [12.79, 13.56, 4.73], [5.68, 0.11, 2.95], [4.87, 0.22, 10.9], [4.06, 11.23, 3.17], [4.96, 7.6, 7.58], [2.45, 7.69, 10.2], [11.64, 7.07, 0.39], [8.08, 9.86, 0.22], [10.59, 6.08, 7.79], [12.31, 7.49, 8.68], [0.72, 6.37, 9.3], [9.51, 6.07, 0.11], [10.25, 9.14, 6.97], [5.87, 9.99, 5.9], [7.5, 9.24, 2.37], [12.81, 7.34, 11.91]]}}, "density": {"method": "The volume that VASP's r²SCAN+rVV10 gave after the learned potential's quench.", "known_error": "It was about 4% under the measured density in 32 chalcogenide glasses and films.", "g_per_cm3": 2.39}, "thermal_conductivity": {"method": "Calculated by the harmonic theory of Allen and Feldman, in r²SCAN+rVV10 without spin, by our plane-wave PAW DFT code. That relaxed the cell's atoms again at its volume, to 0.003 eV/Å, and found its force constants by perturbation theory, at 300 eV and Γ. They were interpolated to 4×4×4 wavevectors, with the long-ranged forces of the Born charges. A mode's diffusivity sums its couplings to the others by the heat flux, and we gave that sum's delta function a Gaussian's standard deviation of 0.76 meV, which is four spacings of the lower half of the modes. The modes have Bose–Einstein statistics, and the structure is frozen at every temperature. Anharmonicity, the long free paths of sound waves, any electrons' heat and a film's interfaces are left out.", "known_error": "It usually reads low, and it failed its check on changes. For about 35 chalcogenide glasses and films at room temperature, it gave a median of about 0.75 of the measured value, and 0.6 to 1.15 for eight in ten. Most bulk selenides read about 0.7, as did Ge₂Sb₂Te₅, the best-measured film, while one laboratory's films and two Te-rich glasses mostly read high. It followed the changes among bulk Ge–Ga–Se glasses, but among like tellurides it did worse than assuming none. Other temperatures are unchecked, and many such glasses soften or crystallise below 600 K.", "at_300_k_w_per_m_k": 0.265, "along_x_y_and_z_at_300_k_w_per_m_k": [0.281, 0.309, 0.205], "by_temperature_w_per_m_k": {"100 K": 0.196, "150 K": 0.228, "200 K": 0.246, "250 K": 0.258, "300 K": 0.265, "400 K": 0.274, "500 K": 0.278, "600 K": 0.28}}, "dielectric_response": {"method": "Perturbation theory in r²SCAN+rVV10 by our DFT code, on one shifted k-point, with the ions' part from the harmonic modes at Γ. One soft mode can dominate that part in a cell.", "known_error": "These weren't checked against measurements, and defect levels in a quenched cell's gap can inflate them. In 99 chalcogenide cells the electronic constant was a median 6% above that of a method in VASP, and the static one 9%.", "electronic_dielectric_constant": 5.74, "static_dielectric_constant": 7.81, "mean_born_charges_e": {"Ge": 0.78, "S": -1.47, "Si": 1.73}}, "run_times": ["r²SCAN+rVV10 relaxation, perturbation theory with a field and Allen–Feldman sums in our DFT code (100 atoms): 400 s on 16 vCPUs (AMD EPYC)."]}